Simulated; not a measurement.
{"formula": "WFe2Pt", "space_group": "P4/mmm", "property": "optical response and colour of a metal", "method": {"name": "r²SCAN", "program": "dft", "known_error": "In our tests on 21 metals, its reflectance near 633 nm missed the measured one by 4 percentage points in the median, but by 19 to 28 in copper, TiN and AuAl₂, and in an earlier test by 38 in VN."}, "notes": ["The spectrum is that of independent particles, without local fields or spin–orbit coupling. The free electrons' damping isn't calculated, but taken as 0.1 eV. The transitions between bands are smeared by 0.1 eV, and their lifetimes, which would smooth peaks and dips, are left out.", "A reflectance is a flat surface's at normal incidence, and the colour is that of its mirror reflection in daylight. They and ε are means over polarisations. The film is free-standing and has that mean ε, and the sunlight is AM1.5G. The sphere is far smaller than the wavelength, and a value for a range is a mean over photon energy.", "These are the figures of the magnetic order that is given, and can change much with that order. The plasma energy and colour can be far off if the moments are false.", "The lowest plasmon is taken as the first energy at which ε₁ rises through zero with an ε₂ under 2, or under 5 if that zero is sharp. The strongest peak of energy loss can lie far higher. Over 8 eV ε₁ often grazes zero, so the plasmon can be many eV wide, and another zero could have counted. Its energy hasn't been tested against measurement.", "The remaining notes are on the crystal's structure and ground state.", "r²SCAN puts the magnetic metals Cr, Fe and Co too low in energy beside many of their compounds, so one that has been made can seem unstable, most of all where that element is among its competing phases.", "r²SCAN can give a metal moments that are too large, or that the real one lacks, and can choose the wrong order."], "values": {"unscreened_plasma_energy_of_free_electrons_eV": 4.16, "least_unscreened_plasma_energy_over_polarisations_eV": 4.05, "polarisation_of_plasmon_and_onset": "none, as they are those of the mean ε", "lowest_plasmon_eV": 15.13, "interband_onset_eV": null, "reflectance_percent": {"450 nm": 58, "550 nm": 58, "633 nm": 62, "650 nm": 63}, "permittivity_at_633_nm": {"ε1": -4.5, "ε2": 28}, "interband_ε2": {"0.5 eV": 94, "0.75 eV": 76, "1 eV": 60, "1.25 eV": 50, "1.5 eV": 37, "2 eV": 27, "3 eV": 22, "5 eV": 8.3}, "plasmonic_quality_−ε1/ε2_at_633_nm": 0.16, "colour_CIELAB": {"L*": 81, "a*": 2, "b*": 1, "C*": 2}, "sunlight_absorbed_by_an_opaque_piece_percent": 35, "daylight_through_a_10_nm_film_percent": 16, "width_of_hyperbolic_range_eV": 0.0, "absorption_of_a_small_sphere_in_water_um2_per_um3": {"400 to 700 nm": 10, "700 to 1350 nm": 3.2}, "mean_interband_ε2_from_800_to_2500_nm": 62}, "structure": {"cell": {"a": 3.927, "c": 3.487}, "sites": [["W", "1a", 0, 0, 0], ["Fe", "2e", 0, 0.5, 0.5], ["Pt", "1c", 0.5, 0.5, 0]], "relaxed_in": "r²SCAN", "starting_structure": "a calculated one from the Alexandria database"}, "ground_state": {"method": "r²SCAN", "program": "dft", "energy_above_hull_meV_per_atom": 195, "magnetic_order": "antiferromagnetic"}, "notes_on_the_results": {"notes": ["The free electrons' plasma energy is 4.16 eV (4.2 across c and 4.0 along c). The mean ε₁ first rises through zero at 2.27 eV, but with an ε₂ of 25 that is too damped to count as a plasmon. The lowest zero that is sharp, or has little loss, is the plasmon at 15.13 eV.", "The mean ε₂ of the transitions between bands is already over 1 at 0.3 eV, the lowest energy that is looked at, so no onset is given. A clear window, in which it stays under 1 just above the plasmon, is looked for only where the plasmon lies under 5 eV.", "At 633 nm, depending on the polarisation, it reflects 61% across c and 65% along c, a contrast of 4 points.", "The absorption of a small sphere of it in water has no strong, clear peak between 0.5 and 5 eV, but rises to 62 μm² per μm³ by 5 eV. The sphere's plasmon needs ε₁ near −3.5 and a small ε₂.", "From 0.36 eV to 0.65 eV, ε₁ is negative for one polarisation and positive for another, and that is the widest of several such stretches. But to count as hyperbolic it has to be larger in size than ε₂ in both, and no such range is 0.05 eV wide. Within that stretch it comes nearest at 0.46 eV, where ε is −34 + 91i across c and 29 + 141i along c."]}, "run_times": {"this_property": ["r²SCAN single point with independent-particle optics (8 atoms, 810 k-points, 405-point k-mesh for the optics, 141 bands, k·p interpolation between the k-points, spin-polarised): 89 s on 4 vCPUs (AMD EPYC)."]}}